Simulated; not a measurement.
{"formula": "Ti4MnPd3", "space_group": "P4/mmm", "property": "electric field gradients and quadrupole couplings", "method": {"name": "r²SCAN", "program": "our DFT code", "known_error": "In our tests on 74 crystals, none a known magnet or with a U, 83 quadrupole couplings lay typically 10% from the measured ones, but small ones can be far off, and in four salts with nearly degenerate d orbitals Fe's Mössbauer splittings were mostly 1.6 to 3 times too large."}, "notes": ["The gradients are for atoms at rest. Vzz is the tensor's principal value of largest size. A coupling is the size of eQVzz/h, for the isotope's tabulated quadrupole moment Q (Stone, IAEA, INDC(NDS)-0833, 2021). A site's number counts its element's sites in the structure's order.", "The gradients are those of the magnetic state, whose order, uneven filling of the orbitals or slight distortion can give a site a gradient or an asymmetry that the structure's symmetry forbids. Where it makes a site's atoms differ, the largest is given. An NQR line leaves out the hyperfine field of that order, which would split it.", "The remaining notes are on the crystal's structure and ground state.", "r²SCAN can give a metal moments that are too large, or that the real one lacks, and can choose the wrong order."], "caution": "Some of these results are doubtful; see the notes after them.", "structure": {"cell": {"a": 2.933, "c": 13.895}, "sites": [["Ti", "2g", 0, 0, 0.1037], ["Ti", "2g", 0, 0, 0.367], ["Mn", "1c", 0.5, 0.5, 0], ["Pd", "1d", 0.5, 0.5, 0.5], ["Pd", "2h", 0.5, 0.5, 0.2309]], "relaxed_in": "r²SCAN", "starting_structure": "a calculated one from the Alexandria database"}, "values": {"sites": {"Ti1": {"Vzz_1e21_V_per_m2": 0.58, "asymmetry": 0.0, "isotope": "49Ti", "quadrupole_coupling_size_MHz": 3.47, "highest_NQR_line_MHz": 0.744}, "Ti2": {"Vzz_1e21_V_per_m2": 0.74, "asymmetry": 0.0, "isotope": "49Ti", "quadrupole_coupling_size_MHz": 4.43, "highest_NQR_line_MHz": 0.95}, "Mn": {"Vzz_1e21_V_per_m2": 3.48, "asymmetry": 0.0, "Vzz_axis": "along c", "isotope": "55Mn", "quadrupole_coupling_size_MHz": 27.7, "highest_NQR_line_MHz": 8.32}, "Pd1": {"Vzz_1e21_V_per_m2": 2.33, "asymmetry": 0.0, "isotope": "105Pd", "quadrupole_coupling_size_MHz": 37.3, "highest_NQR_line_MHz": 11.2}, "Pd2": {"Vzz_1e21_V_per_m2": -3.57, "asymmetry": 0.0, "isotope": "105Pd", "quadrupole_coupling_size_MHz": 56.9, "highest_NQR_line_MHz": 17.1}}}, "ground_state": {"method": "r²SCAN", "program": "our DFT code", "energy_above_hull_meV_per_atom": 13, "magnetic_order": "antiferromagnetic", "kind_of_order_is_decided_in_this_method": false}, "notes_on_the_results": {"notes": ["By Löwdin's projections, Mn's d orbitals hold 6.06 electrons, and dxy + dx²−y² − (dxz + dyz)/2 − dz² is −0.06, with z along the axis of Vzz. These counts move charge from anions to cations, so they compare only between sites with like neighbours, and to about 0.03 electron. A positive imbalance makes Vzz more positive, but uneven p orbitals, which aren't counted, often outweigh it.", "The gradient at Pd1 and Pd2 is what is left of large parts that cancel. In our repeats of gradients over 0.3 × 10²¹ V/m² that passed our other checks, our DFT code's and VASP's sizes differed by over a quarter at 3 of 36 sites of Pd and 12 of 55 of Pt.", "At Ti1, Ti2, Pd1 and Pd2, a coarser mesh of k-points may change the gradient by up to a quarter, or by 0.04 × 10²¹ V/m² where it is small.", "The remaining notes are on the crystal's structure and ground state.", "The magnetic order is undecided, since the lowest states are too close to rank with confidence."]}, "run_times": {"this_property": ["Our DFT code, r²SCAN single point with electric field gradients, 2 runs (16 atoms, spin-polarised): 33 s (392 k-points) and 49 s (900 k-points) on 16 vCPUs (AMD EPYC).", "Our DFT code, r²SCAN single point (16 atoms, 392 k-points, spin-polarised): 54 s on 16 vCPUs (AMD EPYC).", "Together these used 36 vCPU-minutes."]}}